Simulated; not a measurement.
{"formula": "VN", "space_group": "I4/mmm", "property": "relaxed structure and ground state", "method": {"name": "r²SCANh", "program": "dft", "in_general": "The crystal is relaxed with density functional theory in a plane-wave PAW code, using r²SCANh, a hybrid of r²SCAN with a tenth of exact exchange, with spin. DFT starts from a learned potential's guess (PET-MAD or PET-OMat) where that lies near the starting structure, and from the starting structure too where the guess goes far. A few collinear magnetic orders are tried wherever a moment survives, and the relaxation keeps the starting symmetry unless such an order lowers it. All this is at 0 K, for perfectly ordered crystals, without zero-point energy, spin–orbit coupling, a Hubbard U or long-range dispersion forces. Here r²SCAN relaxes each crystal first and searches its magnetic orders. r²SCANh then relaxes it again on a coarser k-mesh, and its energy is corrected to the usual mesh by the change that r²SCAN shows between the two. That leaves an error of about 2 meV per atom in an insulator, and up to 20 in a metal. Where both functionals give a crystal no moments and a gap of over 0.15 eV, and r²SCAN shows that the coarser mesh displaces its structure, that is corrected in the same way."}, "caution": "Some of these results are doubtful; see the notes after them.", "values": {"volume_Å3_per_atom": 9.13, "density_g_per_cm3": 5.91, "band_gap_eV": 0.91, "least_direct_gap_eV": 1.1, "magnetic_order": "antiferromagnetic", "net_spin_moment_μB_per_formula_unit": 0.0, "largest_atomic_spin_moment_μB": 1.3}, "structure": {"cell": {"a": 3.001, "c": 4.055}, "sites": [["V", "2a", 0, 0, 0], ["N", "2b", 0, 0, 0.5]], "relaxed_in": "r²SCANh", "starting_structure": "a measured one from the Crystallography Open Database", "before_relaxation": {"space_group": "Fm-3m", "cell": {"a": 4.133}, "sites": [["V", "4a", 0, 0, 0], ["N", "4b", 0.5, 0.5, 0.5]]}}, "measured": ["Measured at an unlisted temperature, in space group Fm-3m: a = 4.133 Å (Sharygin et al., Minerals, 2020; COD 1557477). The relaxed volume is 3.5% larger. The relaxed crystal is less symmetric than the measured one: its cell's shape differs by strains of up to 3.0%."], "notes_on_the_results": {"notes": ["Relaxed VN: space group I4/mmm, 2 atoms in the primitive cell, 9.13 Å³ per atom, 5.91 g/cm³", "The crystal began in space group Fm-3m with 2 atoms in the primitive cell, and lost some of that symmetry.", "Neighbours: V has 6 N (2 at 2.03 and 4 at 2.12 Å) and 12 V (8 at 2.93 and 4 at 3.00 Å) [VN₆ octahedron]. N has 6 V (2 at 2.03 and 4 at 2.12 Å).", "Formation energy: −1.358 eV per atom, from bcc V (space group Im-3m) and N₂ molecules.", "Magnetism: antiferromagnetic, with no net moment. Spins are opposed in half of the V–V pairs at 2.93 Å and in all at 3.00 Å. The spins form (111) layers 0.9 Å apart, two up and two down. The pairs that N bridges at over 140° are V–N–V at 4.05 Å (180°), all opposed; and V–N–V at 4.24 Å (179°), all parallel. The moments within atomic spheres, whose radii are about 0.4 of each atom's shortest bond and so grow with it, are V ±1.30, N ±0.03 μB. r²SCAN's lowest order has no gap, so the orders were also searched in r²SCAN with a U, and its best with opposed spins was then relaxed in r²SCANh, as were parallel spins. In r²SCANh it lies 341 meV per V below them, give or take 40 on these k-meshes. Only one of the two has a gap, so they may differ in the state of their orbitals and not just in the coupling of their spins. So that difference isn't given as the energy between orders. In r²SCAN itself, the best order with opposed spins lies 141 meV per V below parallel spins.", "The d or f electrons can settle in several states. Started from orbitals that a U had ordered, they end 22 meV per atom lower than from the usual start, before r²SCANh moves any atom, and that state is given. The U itself isn't in the result.", "r²SCANh began from r²SCAN's result, and ran on a coarser k-mesh. r²SCAN makes this crystal a metal, unlike r²SCANh, so it can't correct the energy for that mesh, which may leave it off by a few meV per atom.", "r²SCAN had relaxed the crystal to 8.91 Å³ per atom.", "Band gap (r²SCANh): 0.91 eV, indirect. The least direct gap is 1.10 eV. That is in the zone of the magnetic cell, which is 4 times as large as the crystal's primitive cell and folds its bands. On this structure r²SCAN has no gap."]}, "run_times": {"this_calculation": ["r²SCAN single point, 19 runs: from 1 s (2 atoms, 15×15×15 k-mesh, light settings) to 28 s (8 atoms, 1,152 k-points, spin-polarised) on 4 vCPUs, summing to 3.5 min.", "r²SCAN single point, 3 runs (8 atoms, spin-polarised): from 13 s to 41 s (both of those: 3,456 k-points) on 16 vCPUs, summing to 69 s.", "r²SCAN relaxation, 6 runs (spin-polarised): from 15 s (2 atoms, 17×17×17 k-mesh, 5 steps) to 36 s (2 atoms, 23×23×23 k-mesh, 5 steps) on 4 vCPUs, summing to 2.4 min.", "r²SCAN relaxation, 6 runs (spin-polarised): from 16 s (8 atoms, 600 k-points, 6 steps) to 1.8 min (8 atoms, 3,456 k-points, 8 steps) on 16 vCPUs, summing to 4.7 min.", "r²SCAN relaxation, with its SCF unconverged (2 atoms, 17×17×17 k-mesh, spin-polarised, 4 steps): 34 s on 4 vCPUs (Intel Xeon).", "r²SCAN+U single point, 17 runs: from 2 s (2 atoms, 8×8×8 k-mesh, spin-polarised) to 3.8 min (8 atoms, 864 k-points, spin-polarised) on 4 vCPUs (Intel Xeon), summing to 9.5 min.", "r²SCAN+U search for the lowest filling of the orbitals, 2 runs (spin-polarised, light settings): 3 s (2 atoms, 5×5×5 k-mesh) and 7 s (8 atoms, 32 k-points) on 4 vCPUs (Intel Xeon).", "r²SCANh single point, 10 runs (spin-polarised): from 3.8 min to 4.1 h (both of those: 4 atoms, 1,728 k-points) on 16 vCPUs, summing to 7.4 h.", "PBEsol+U single point, 15 runs (spin-polarised): from 1 s (2 atoms, 5×5×5 k-mesh) to 10 s (8 atoms, 32 k-points) on 4 vCPUs (Intel Xeon), summing to 40 s.", "PBEsol+U search for the lowest filling of the orbitals, 5 runs (spin-polarised, light settings): from 6 s (2 atoms, 5×5×5 k-mesh) to 86 s (8 atoms, 32 k-points) on 4 vCPUs (Intel Xeon), summing to 2.6 min.", "r²SCANh single point, stopped by an error (4 atoms, 1,728 k-points, spin-polarised): 4.6 h on 16 vCPUs (AMD EPYC).", "r²SCANh relaxation, 3 runs (spin-polarised): from 9.0 min (2 atoms, 3,456 k-points, 6 steps) to 25 min (8 atoms, 864 k-points, 7 steps) on 16 vCPUs (Intel Xeon), summing to 57 min.", "r²SCAN single point with band energies (8 atoms, 1,152 k-points, bands at 278 k-points, spin-polarised): 53 s on 16 vCPUs (Intel Xeon).", "r²SCANh single point with band energies, 2 runs (8 atoms, 245 k-points, bands at 8 k-points, spin-polarised): 59 min to 1.9 h each on 16 vCPUs (AMD EPYC).", "Together these used 256 vCPU-hours."]}}